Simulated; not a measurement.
{"formula": "Li2ZnGeS4", "space_group": "Pna2_1", "property": "elastic stiffness", "method": {"name": "r²SCAN, from the stresses under strains of about 1% with the atoms relaxed, at 0 K", "program": "dft", "known_error": "In our tests of r²SCAN on semiconductors and insulators without moments, the bulk modulus was typically 6% from the measured one (167 crystals), and the shear modulus 4%, mostly too high (57)."}, "notes": ["The constants are the independent ones, in Voigt's notation, with x along a and y in the plane of a and b.", "The first three moduli are a polycrystal's, as Hill's means of Reuss's and Voigt's bounds, and they give the sound speeds and the Debye temperature. The hydrostatic bulk modulus is a single crystal's, in the limit of zero pressure. The minimum conductivity is Cahill's estimate of what vibrations alone would carry in the same solid fully disordered, at high temperature, and isn't the crystal's.", "An elastically stable crystal can still have unstable vibrations.", "The remaining notes are on the crystal's structure and ground state.", "The gap in r²SCAN is typically 20 to 30% too narrow, by our tests."], "values": {"bulk_modulus_GPa": 45.5, "shear_modulus_GPa": 21.9, "young_modulus_GPa": 56.5, "poisson_ratio": 0.29, "elastically_stable": true, "elastic_constants_GPa": {"C11": 78.1, "C12": 37.1, "C13": 25.3, "C22": 65.4, "C23": 26.9, "C33": 87.9, "C44": 22.1, "C55": 18.0, "C66": 24.3}, "density_g_per_cm3": 2.9, "hydrostatic_bulk_modulus_GPa": 45.4, "bulk_modulus_bounds_GPa": [45.4, 45.6], "shear_modulus_bounds_GPa": [21.4, 22.4], "universal_anisotropy_index": 0.24, "bulk_over_shear_modulus": 2.08, "young_moduli_along_x_y_z_GPa": [55.7, 45.0, 75.1], "linear_compressibilities_along_x_y_z_per_TPa": [6.38, 8.86, 6.83], "longitudinal_sound_speed_km_per_s": 5.07, "transverse_sound_speed_km_per_s": 2.74, "mean_sound_speed_km_per_s": 3.06, "debye_temperature_K": 336, "minimum_lattice_thermal_conductivity_W_per_m_K": 0.8}, "measured": ["Measured on Li2ZnGeS4 (α, orthorhombic): density 2.922 g/cm³ (calculated from X-ray cell).", "Measured on Li2ZnGeS4 (α, orthorhombic): density 2.922 g/cm³ (X-ray density)."], "structure": {"cell": {"a": 13.083, "b": 7.849, "c": 6.243}, "sites": [["Li", "4a", 0.0783, 0.2416, 0], ["Li", "4a", 0.1621, 0.9933, 0.4946], ["Zn", "4a", 0.1621, 0.4862, 0.4945], ["Ge", "4a", 0.0889, 0.7363, 0.9942], ["S", "4a", 0.0718, 0.2461, 0.6077], ["S", "4a", 0.0945, 0.7346, 0.6381], ["S", "4a", 0.1644, 0.5041, 0.1191], ["S", "4a", 0.1666, 0.9719, 0.108]], "relaxed_in": "r²SCAN", "starting_structure": "a measured one from the Crystallography Open Database"}, "ground_state": {"method": "r²SCAN", "program": "dft", "energy_above_hull_meV_per_atom": 0, "magnetic_order": "none"}, "run_times": {"this_property": ["r²SCAN relaxation in a fixed cell for the elastic constants, 7 runs (32 atoms, 36 k-points): from 23 s (1 step) to 79 s (5 steps) on 16 vCPUs (Intel Xeon), summing to 6.9 min."]}}